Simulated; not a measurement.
{"formula": "Na3VO4·3H2O", "space_group": "R3", "property": "lattice thermal conductivity", "of": {"temperature_K": 300}, "method": {"name": "the phonons' Boltzmann equation with three-phonon, four-phonon and isotope scattering, and wave-like tunnelling between branches, on forces from r²SCAN", "program": "The DFT code, phono3py 4.13 and FourPhonon 1.3, with our own scripts for the force constants", "known_error": "In our test of r²SCAN near 300 K on 7 crystals with such strongly damped phonons, it was typically a factor of 1.4 from the measured value, and mostly too low. None of those was a metal or a magnet, or held hydrogen."}, "notes": ["The crystal is taken as perfectly ordered, and any mixing of its elements on one kind of site, as in a solid solution, would usually lower the conductivity, and greatly if their masses differ widely.", "The conductivity is a mean over directions, for the perfect lattice as it is at 0 K, whether or not that survives to this temperature.", "The force constants were fitted to the forces in 92 randomly displaced supercells, with Born charges found by perturbation theory with r²SCAN.", "The strongest bonds set the cubic forces' share, which says little of a loosely held atom.", "The carriers' medians are weighted by the heat that each mode carries, and that of the free path needn't be the product of the other two. These medians follow whichever modes still carry the heat, so more scattering can raise them.", "Branches are counted from the lowest at each wavevector.", "The phonons' mesh has 375 wavevectors, and a listed mode's share of the heat is that of all its equivalent wavevectors together. The modes nearest Γ also stand for the longer waves that the mesh misses, so their shares, and those of the lowest frequencies, depend on the mesh.", "Tunnelling between branches is in the conductivity, and is left out of the shares of the heat and of the medians.", "Hydrogen's zero-point motion is large, and its effect on the force constants is left out. In our test, r²SCAN gave LiH 1.5 times its measured conductivity, and NaH 3 times a pressed pellet's.", "An element's sites are numbered in the order in which the structure lists them.", "Wavevectors q are in the reciprocal axes of the conventional cell.", "The remaining notes are on the crystal's structure and ground state.", "In a chromate or an alkali metal's vanadate, the gap in r²SCAN can be too wide, as four were by 15 to 23% in our tests."], "caution": "Some of these results are doubtful; see the notes after them.", "values": {"conductivity_W_per_m_K": 1.7, "conductivity_by_axis_W_per_m_K": {"a": 1.6, "b": 1.6, "c": 1.9}, "isotopically_pure_conductivity_W_per_m_K": 1.7, "conductivity_in_100_nm_grains_W_per_m_K": 1.6, "conductivity_by_axis_within_one_100_nm_grain_W_per_m_K": {"a": 1.5, "b": 1.5, "c": 1.7}, "frequency_below_which_heat_is_carried_in_100_nm_grains_cm-1": {"50%": 72, "90%": 185}, "percent_of_heat_by_the_lowest_three_branches_in_100_nm_grains": 80, "lattice_thermal_diffusivity_mm2_per_s": 0.64, "isochoric_heat_capacity_MJ_per_m3_K": 2.63, "heat_carriers": {"median_free_path_nm": 6.6, "median_speed_km_per_s": 3.0, "median_lifetime_ps": 2.0, "percent_of_heat_capacity_that_carries_half_the_heat": 1.1}, "frequency_below_which_heat_is_carried_cm-1": {"50%": 68, "90%": 174}, "percent_of_heat_by_frequency_cm-1": {"0 to 25": 5, "25 to 50": 25, "50 to 75": 30, "75 to 100": 17, "100 to 125": 6, "125 to 150": 3, "150 to 175": 3, "175 to 200": 2, "200 to 225": 2, "225 to 250": 2, "over 250": 4}, "percent_of_heat_by_branch": {"1": 28, "2": 31, "3": 22, "4": 2, "5": 3, "6": 1, "7 to 51": 13}, "modes_that_carry_the_most_heat": [{"branch": 3, "at": "q = (1/5, 0, 0)", "equivalent_wavevectors": 6, "frequency_cm-1": 49, "speed_km_per_s": 5.0, "lifetime_ps": 3.1, "percent_of_heat": 5.1}, {"branch": 2, "at": "q = (0, 1/5, 1/5)", "equivalent_wavevectors": 6, "frequency_cm-1": 43, "speed_km_per_s": 3.6, "lifetime_ps": 6.6, "percent_of_heat": 4.8}, {"branch": 1, "at": "q = (1/5, 0, 0)", "equivalent_wavevectors": 6, "frequency_cm-1": 25, "speed_km_per_s": 2.8, "lifetime_ps": 8.8, "percent_of_heat": 4.5}, {"branch": 3, "at": "q = (1/5, 0, 1/5)", "equivalent_wavevectors": 6, "frequency_cm-1": 75, "speed_km_per_s": 5.4, "lifetime_ps": 2.4, "percent_of_heat": 3.9}, {"branch": 2, "at": "q = (1/5, 0, 0)", "equivalent_wavevectors": 6, "frequency_cm-1": 35, "speed_km_per_s": 3.9, "lifetime_ps": 3.8, "percent_of_heat": 3.8}, {"branch": 2, "at": "q = (1/5, 1/5, 0)", "equivalent_wavevectors": 6, "frequency_cm-1": 52, "speed_km_per_s": 3.6, "lifetime_ps": 5.6, "percent_of_heat": 3.7}, {"branch": 3, "at": "q = (0, 0, 1/5)", "equivalent_wavevectors": 2, "frequency_cm-1": 53, "speed_km_per_s": 5.9, "lifetime_ps": 4.3, "percent_of_heat": 3.5}, {"branch": 1, "at": "q = (0, 1/5, 1/5)", "equivalent_wavevectors": 6, "frequency_cm-1": 37, "speed_km_per_s": 3.1, "lifetime_ps": 5.7, "percent_of_heat": 3.1}], "heat_capacity_weighted_anharmonic_linewidth_percent_of_frequency": 4.7, "cubic_forces_at_classical_thermal_displacements_percent_of_harmonic": 20, "four_phonon_percent_of_heat_carrying_phonons_scattering": 14, "tunnelling_percent_of_conductivity": 32}, "structure": {"cell": {"a": 8.438, "c": 7.711}, "sites": [["Na", "9b", 0.0188, 0.2317, 0], ["V", "3a", 0, 0, 0.5888], ["O", "3a", 0, 0, 0.8089], ["O", "9b", 0.0831, 0.2171, 0.5048], ["O", "9b", 0.1243, 0.6891, 0.8624], ["H", "9b", 0.0145, 0.6748, 0.1863], ["H", "9b", 0.0371, 0.8336, 0.3049]], "relaxed_in": "r²SCAN", "starting_structure": "a calculated one from the Materials Project"}, "ground_state": {"method": "r²SCAN", "program": "dft", "energy_above_hull_meV_per_atom": 0, "magnetic_order": "none"}, "notes_on_the_results": {"notes": ["The conductivity would be 12% higher without four-phonon scattering, and unchanged in the relaxation-time approximation.", "Our own correction for the longest sound waves, which phono3py's mesh samples poorly, gives 11% of the conductivity.", "The grains' walls are taken to scatter every phonon. The conductivity in grains includes 0.54 W/(m K) of tunnelling, which was calculated again with the walls' scattering added to the modes' widths. The values by axis within one grain include tunnelling.", "Tunnelling isn't calculated again for the mean values without four-phonon scattering and with one isotope of each element, but is held at 0.54 W/(m K).", "By the fitted force constants, the lowest optical mode at Γ is 126 cm⁻¹, with 69% of its kinetic energy on Na and 29% on O (12% on O2); and the lowest mode of the waves that double the cell, at q = (1/2, 0, 1/2), is 77 cm⁻¹, moving the atoms mostly perpendicular to c, with 40% of its kinetic energy on O (21% on O2 and 13% on O1), 34% on Na and 25% on V. A mode can be low because its atoms are heavy, so these shares needn't show which atom is held most loosely.", "At 300 K its phonons are strongly damped. Heat then also shifts their frequencies, which is left out, and can change the value by a third or more.", "A separate calculation of its harmonic spectrum, by frozen waves, found no imaginary mode at its own wavevectors."]}, "run_times": {"this_property": ["Drawing of randomly displaced supercells: 3 s on 4 vCPUs (Intel Xeon).", "r²SCAN single point, 82 runs: from 5 s (85 atoms, 4 k-points) to 16 s (85 atoms, 2×2×2 k-mesh) on 16 vCPUs (AMD EPYC), summing to 12 min.", "r²SCAN single point, 14 runs: from 12 s (51 atoms, 9 k-points) to 18 s (68 atoms, 6 k-points) on 4 vCPUs (AMD EPYC), summing to 3.3 min.", "r²SCAN DFPT permittivity and Born charges with their ground state (17 atoms, 4×4×4 k-mesh, further k-points of its own for the field's response): 10 s on 16 vCPUs (AMD EPYC).", "phono3py and FourPhonon, phonon Boltzmann transport with three-phonon scattering and randomly sampled four-phonon processes, after a fit of force constants to given forces (17 atoms, 375 three-phonon q-points): 6.4 min on 16 vCPUs (Intel Xeon).", "Together these used 5.2 vCPU-hours."]}}